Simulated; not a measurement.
{"formula": "Zr2Ni2InBi", "space_group": "I-42d", "property": "Seebeck coefficient against doping and temperature", "of": {"carriers": "holes"}, "method": {"name": "Boltzmann equation at a constant relaxation time, on r²SCAN's bands with spin–orbit coupling", "program": "The DFT code and BoltzTraP2 26.3.1", "known_error": "In our tests on 18 doped crystals with gaps under 1 eV in r²SCAN, it missed 76 measured coefficients by 24 μV/K in the median, and nine in ten by under 100."}, "notes": ["BoltzTraP2 interpolated the bands from 209 k-points that symmetry leaves distinct, and misses further points near the edges by about 2 meV.", "The undoped values hang on the gap, and the coefficient above all on the assumption that electrons and holes have the same relaxation time. At 300 K they hold only for a perfect crystal, since a real one's defects can outnumber so few carriers. At 300 K the coefficient can be tens of μV/K off, since the sums count no state over 18 kT from the Fermi level.", "Each mass is that of one parabolic band with as many holes and the same conductivity or Seebeck coefficient. Those are of the holes alone, and count the undoped crystal's own among them.", "The values without an axis are for grains of all orientations side by side.", "While one sign of carrier conducts, the coefficient depends on how the relaxation time changes with energy, and not on its length. The second set of values has scattering in proportion to the density of states, which in doped crystals missed measurements by more, nearly always falling short, and sometimes had the wrong sign.", "Doping only moves the Fermi level in the static crystal's bands, which is crude at 10²¹ per cm³. Phonon drag and polarons are left out, and whether the crystal can be so doped or so heated isn't calculated.", "The remaining notes are on the crystal's structure and ground state.", "Without spin–orbit coupling, the gap in r²SCAN of a compound of Pb, Bi or Po can be far wider than the real one, as it is in PbTe and Bi₂Te₃."], "caution": "Some of these results are doubtful; see the notes after them.", "values": {"net_doping_per_cm3": [1e+18, 1e+19, 1e+20, 1e+21], "seebeck_coefficient_microvolt_per_K": {"300 K": [644, 446, 250, 83], "600 K": [-2, 468, 328, 143], "900 K": [-151, -55, 313, 182]}, "seebeck_coefficient_with_scattering_by_density_of_states_microvolt_per_K": {"300 K": [596, 399, 207, 40], "600 K": [-246, 356, 274, 87], "900 K": [-278, -228, 194, 124]}, "seebeck_coefficient_by_axis_microvolt_per_K": {"a": {"300 K": [647, 449, 253, 89], "600 K": [35, 480, 335, 150], "900 K": [-127, -26, 324, 187]}, "c": {"300 K": [638, 440, 243, 65], "600 K": [-82, 437, 310, 122], "900 K": [-205, -121, 280, 166]}}, "conductivity_over_relaxation_time_1e18_per_ohm_m_s": {"300 K": [0.023, 0.23, 2.3, 21], "600 K": [0.088, 0.22, 2.0, 18], "900 K": [0.9, 0.84, 1.7, 14]}, "conductivity_over_relaxation_time_by_axis_1e18_per_ohm_m_s": {"a": {"300 K": [0.024, 0.24, 2.4, 23], "600 K": [0.09, 0.23, 2.2, 20], "900 K": [0.93, 0.88, 1.9, 16]}, "c": {"300 K": [0.021, 0.21, 2.1, 18], "600 K": [0.083, 0.18, 1.7, 14], "900 K": [0.84, 0.76, 1.4, 10]}}, "undoped_seebeck_coefficient_microvolt_per_K": {"300 K": -269, "600 K": -174, "900 K": -161}, "undoped_seebeck_coefficient_with_scattering_by_density_of_states_microvolt_per_K": {"300 K": -586, "600 K": -356, "900 K": -282}, "undoped_seebeck_coefficient_by_axis_microvolt_per_K": {"a": {"300 K": -230, "600 K": -141, "900 K": -137}, "c": {"300 K": -346, "600 K": -241, "900 K": -213}}, "undoped_conductivity_over_relaxation_time_1e18_per_ohm_m_s": {"300 K": 0.00019, "600 K": 0.092, "900 K": 0.91}, "undoped_conductivity_over_relaxation_time_by_axis_1e18_per_ohm_m_s": {"a": {"300 K": 0.00019, "600 K": 0.093, "900 K": 0.94}, "c": {"300 K": 0.00019, "600 K": 0.09, "900 K": 0.85}}, "undoped_carriers_of_each_sign_per_cm3": {"300 K": 2900000000000000.0, "600 K": 1.6e+18, "900 K": 1.7e+19}, "fermi_level_below_the_valence_band_top_eV": {"300 K": [-0.13, -0.07, 0.0, 0.11], "600 K": [-0.27, -0.19, -0.07, 0.08], "900 K": [-0.3, -0.28, -0.16, 0.03]}, "conductivity_mass_in_electron_masses": {"300 K": [1.2, 1.2, 1.2, 1.3], "600 K": [1.4, 1.4, 1.4, 1.6], "900 K": [1.8, 1.8, 1.8, 2.0]}, "seebeck_mass_in_electron_masses": {"300 K": [3.2, 3.2, 3.2, 2.9], "600 K": [3.0, 3.0, 3.0, 2.9], "900 K": [2.8, 2.8, 2.8, 2.7]}, "highest_power_factor_over_relaxation_time_1e10_W_per_m_K2_s": {"300 K": 18, "600 K": 37, "900 K": 47}, "doping_at_that_power_factor_per_cm3": {"300 K": 3e+20, "600 K": 7e+20, "900 K": 1e+21}, "seebeck_coefficient_at_that_power_factor_microvolt_per_K": {"300 K": 152, "600 K": 166, "900 K": 182}, "gap_of_these_bands_eV": 0.53}, "structure": {"cell": {"a": 6.171, "c": 12.371}, "sites": [["Zr", "8c", 0, 0, 0.2443], ["Ni", "8d", 0.2502, 0.25, 0.125], ["In", "4a", 0, 0, 0], ["Bi", "4b", 0, 0, 0.5]], "relaxed_in": "r²SCAN", "starting_structure": "a calculated one from the Open Quantum Materials Database"}, "ground_state": {"method": "r²SCAN", "program": "dft", "energy_above_hull_meV_per_atom": 0, "magnetic_order": "none"}, "notes_on_the_results": {"notes": ["The undoped crystal's own electrons and holes change the coefficient by 10 μV/K or more up to 10¹⁹ per cm³ at 600 K and up to 10²⁰ at 900 K, and the second set's often at heavier doping and lower temperature too. Those values, of which some even have their sign reversed, hang on the gap, and on giving electrons and holes the same relaxation time. HSE06 gives these bands a gap of 0.50 eV.", "The bands have a gap of 0.53 eV, against a gap of 0.54 eV without spin–orbit coupling.", "Within 0.3 eV of their top, the valence bands have maxima at Γ (one valley, shared by 2 bands), at Γ (one valley, 0.03 eV lower), at Γ (one valley, 0.17 eV lower) and at the zone-boundary point k = (0, 0, 1) (one valley, 0.18 eV lower). Here k is in the reciprocal axes of the conventional cell. Valleys with a barrier of under 15 meV between them count as one.", "The highest power factor is sought among the dopings of 10¹⁷ to 10²¹ per cm³ that give the coefficient the carriers' own sign, and leave the Fermi level within 0.5 eV of the gap. At 900 K it is still rising at one of those limits."]}, "run_times": {"this_property": ["r²SCAN+SOC single point with band energies, 3 runs (12 atoms, 75 k-points): from 36 s (bands at 22 k-points) to 2.5 min (bands at 129 k-points) on 16 vCPUs (Intel Xeon), summing to 4.5 min.", "BoltzTraP2, band interpolation and Boltzmann transport (12 atoms, 24 bands, 209 irreducible k-points): 4 s on 4 vCPUs (AMD EPYC).", "BoltzTraP2, band interpolation and search for valleys (12 atoms, 24 bands, 209 irreducible k-points): 2 s on 4 vCPUs (AMD EPYC).", "Together these used 73 vCPU-minutes."]}}